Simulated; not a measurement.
{"formula": "Li3MnZr2Se6", "space_group": "C2/m", "property": "relaxed structure and formation energy", "method": {"name": "r²SCAN", "program": "dft", "known_error": "On magnetic metals in our tests, it missed measured formation enthalpies by 0.08 eV per atom and volumes by 2% on average. Its competing phases and elements may have used any of our builds. Put on one zero, their energies agreed within 0.13 meV per atom in nine of ten, but about one magnetic run in fifty ended in another state."}, "notes": ["A learned potential took the relaxation's first steps, and DFT finished it. No distortion of lower symmetry was looked for, except any that an order of spins or orbitals brings, so the crystal may be unstable against one.", "The hull is built from a list of measured and predicted phases of these elements, in the same method. Most of those were relaxed by a learned potential and then loosely by DFT, which in a few left the potential's cell as it was.", "In our tests the cohesive energies of 22 transition metals missed by 0.4 eV per atom on average, and a compound carries its elements' errors in proportion.", "The states at the Fermi level are averaged over about 0.1 eV.", "A label such as Li1 counts that element's sites, in the structure's order.", "Our list of phases has no other structure of this formula, so none was compared.", "Without a U, r²SCAN can turn an insulating sulfide or selenide with moments into a metal, as r²SCAN did GaV₄S₈ in our tests, though most such metals had no gap in HSE06 either.", "r²SCAN can give a metal moments that are too large, or that the real one lacks, and can choose the wrong order."], "structure": {"cell": {"a": 6.628, "b": 11.468, "c": 6.826, "beta": 108.89}, "sites": [["Li", "2a", 0, 0, 0], ["Li", "4g", 0, 0.3312, 0], ["Mn", "2d", 0, 0.5, 0.5], ["Zr", "4h", 0, 0.1656, 0.5], ["Se", "4i", 0.2486, 0, 0.7464], ["Se", "8j", 0.2483, 0.3331, 0.7442]], "relaxed_in": "r²SCAN", "before_relaxation": {"source": "a calculated one from the Alexandria database", "space_group": "C2/m", "cell": {"a": 6.617, "b": 11.466, "c": 6.851, "beta": 108.81}, "sites": [["Li", "2a", 0, 0, 0], ["Li", "4g", 0, 0.3303, 0], ["Mn", "2d", 0, 0.5, 0.5], ["Zr", "4h", 0, 0.1658, 0.5], ["Se", "4i", 0.2512, 0, 0.7473], ["Se", "8j", 0.2475, 0.3342, 0.7457]]}}, "values": {"formation_energy_eV_per_atom": -1.425, "energy_above_hull_meV_per_atom": 25, "cohesive_energy_eV_per_atom": 4.3, "band_gap_eV": 0.0, "states_at_fermi_level_per_eV_per_atom": 0.26, "unenhanced_sommerfeld_coefficient_mJ_per_K2_per_mol_of_atoms": 0.61, "density_g_per_cm3": 4.95, "volume_Å3_per_atom": 20.45, "magnetic_order": "antiferromagnetic", "kind_of_order_is_decided_in_this_method": true, "net_moment_μB_per_formula_unit": 0.0, "dimensions_of_bonding": 3, "is_polar": false, "nearest_neighbours_Å": {"Zr–Se": 2.71, "Mn–Se": 2.72, "Li–Se": 2.74}, "neighbours": {"Li1": "6 Se (2 at 2.75 and 4 at 2.76 Å) [LiSe₆ octahedron]", "Li2": "6 Se (2 at 2.74, 2 at 2.76 and 2 at 2.77 Å) [LiSe₆ octahedron]", "Mn": "6 Se at 2.72 Å [MnSe₆ octahedron]", "Zr": "6 Se (4 at 2.71 and 2 at 2.72 Å) [ZrSe₆ octahedron]", "Se1": "2 Zr at 2.71 Å, 1 Mn at 2.72 Å and 3 Li (1 at 2.75 and 2 at 2.77 Å)", "Se2": "2 Zr at 2.71 and 2.72 Å, 1 Mn at 2.72 Å and 3 Li (1 at 2.74 and 2 at 2.76 Å)"}, "shortest_distances_of_other_pairs_Å": {"Zr–Zr": 3.8, "Li–Li": 3.8, "Mn–Zr": 3.82, "Li–Zr": 3.91, "Li–Mn": 3.91}, "lowest_mixture_of_other_formulas": [{"formula": "Li2ZrSe3", "space_group": "C2/m", "share_of_atoms": 0.5, "formation_energy_eV_per_atom": -1.541, "structure_is_by_analogy": true}, {"formula": "LiZrSe2", "space_group": "P6_3/mmc", "share_of_atoms": 0.333, "formation_energy_eV_per_atom": -1.569, "structure_is_from": "Alexandria"}, {"formula": "MnSe", "space_group": "F-43m", "share_of_atoms": 0.167, "formation_energy_eV_per_atom": -0.94, "structure_is_from": "the Materials Project"}], "energy_above_that_mixture_meV_per_atom": 25}, "notes_on_the_results": {"notes": ["Through its 6 Se, each Li shares edges with 6 Li, 2 Mn and 4 Zr, and corners with 2 Mn and 4 Zr. Through its 6 Se, Mn shares edges with 6 Li and 6 Zr, and corners with 6 Li. Through its 6 Se, Zr shares edges with 6 Li, 3 Mn and 3 Zr, and corners with 6 Li.", "The formation energy is relative to bcc Li, antiferromagnetic δ-Mn (lower in r²SCAN than its usual form), ω-Zr (lower in r²SCAN than its usual form) and trigonal Se.", "The MnSe in the mixture lies 40 meV per atom below its usual form, which is in space group Fm-3m (COD 1541251).", "Its Fermi level lies about 0.5 eV above a gap of about 0.7 eV, with 2 electrons between them for every 24 atoms."]}, "run_times": {"relaxation_and_ground_state": ["The learned potential PET-OMat, first guess at the structure, which DFT may not use (12 atoms): 7 s on 4 vCPUs (AMD EPYC).", "r²SCAN single point (12 atoms, 36 k-points, spin-polarised): 20 s on 4 vCPUs (Intel Xeon).", "r²SCAN single point, 15 runs (spin-polarised): from 4 s (12 atoms, 135 k-points, light settings) to 56 s (24 atoms, 225 k-points) on 16 vCPUs, summing to 4.6 min.", "r²SCAN relaxation, 3 runs (spin-polarised): from 31 s (12 atoms, 180 k-points, 6 steps) to 2.8 min (48 atoms, 42 k-points, 7 steps) on 16 vCPUs (Intel Xeon), summing to 4.3 min.", "r²SCAN single point with band energies (24 atoms, 225 k-points, bands at 145 k-points, spin-polarised): 88 s on 16 vCPUs (Intel Xeon).", "Together these used 2.8 vCPU-hours."]}}